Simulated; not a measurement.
{"formula": "CsVO(SO4)2", "space_group": "P2_1/c", "property": "effective masses", "method": {"name": "r²SCAN without spin–orbit coupling or phonons, as the bare bands' conductivity masses, averaged over each edge's carriers at 300 K", "program": "The DFT code and BoltzTraP2 26.3.1"}, "notes": ["A carrier's mass is the harmonic mean over directions.", "The distance to the next band is the least at one k-point, among the states within 0.1 eV of the edge.", "A density-of-states mass gives the effective density of states at 300 K, and can lie under the conductivity mass where a band isn't parabolic.", "Values are capped at 50 mₑ. A heavier mass is only rough, and the interpolation's noise can make it far too light.", "Coordinates of k are in the reciprocal axes of the conventional cell.", "The remaining notes are on the crystal's structure and ground state.", "In our tests on thirteen oxides of pentavalent V, the gap in r²SCAN was from 13% narrower than the measured one to 30% wider, and more often wider."], "caution": "Some of these results are doubtful; see the notes after them.", "values": {"electron_mass_mₑ": 10, "electron_masses_by_direction_mₑ": {"along b": 3.5, "at 2° from c": "over 50", "at 2° from the normal to the bc plane": "over 50"}, "electron_density_of_states_mass_mₑ": 16, "effective_density_of_conduction_states_at_300_K_per_cm3": 1.6e+21, "conduction_bottom_at": "Γ", "distance_to_the_next_conduction_band_eV": 0.0, "hole_mass_mₑ": "over 50", "hole_masses_by_direction_mₑ": {"along b": 34, "at 6° from the normal to the bc plane": "over 50", "at 6° from c": "over 50"}, "hole_density_of_states_mass_mₑ": 25, "effective_density_of_valence_states_at_300_K_per_cm3": 3.1e+21, "valence_top_at": "zone-boundary point k = (0.5, 0, 0)", "distance_to_the_next_valence_band_eV": 0.0}, "structure": {"cell": {"a": 9.919, "b": 8.922, "c": 10.234, "beta": 115.14}, "sites": [["Cs", "4e", 0.0364, 0.1809, 0.1909], ["V", "4e", 0.491, 0.1576, 0.7903], ["S", "4e", 0.2568, 0.5949, 0.1049], ["S", "4e", 0.3169, 0.1219, 0.0223], ["O", "4e", 0.1578, 0.0978, 0.9517], ["O", "4e", 0.1636, 0.6937, 0.1423], ["O", "4e", 0.1844, 0.5184, 0.9688], ["O", "4e", 0.3271, 0.0185, 0.727], ["O", "4e", 0.3521, 0.1933, 0.1675], ["O", "4e", 0.3754, 0.2132, 0.9406], ["O", "4e", 0.3889, 0.6821, 0.1029], ["O", "4e", 0.3948, 0.5278, 0.5524], ["O", "4e", 0.437, 0.6139, 0.8122]], "relaxed_in": "r²SCAN", "starting_structure": "a calculated one from the Materials Cloud three-dimensional crystals database, as copied in the data set Massive Atomic Diversity"}, "ground_state": {"method": "r²SCAN", "program": "dft", "energy_above_hull_meV_per_atom": 0, "magnetic_order": "none"}, "notes_on_the_results": {"notes": ["Electrons, whose edge lies at Γ: 3.46 mₑ along b, 1600 at 2° from c and 2600 at 2° from the normal to the bc plane, with a harmonic mean of 10.3. Their density-of-states mass, with all bands and valleys, is 15.6 mₑ. At the edge's own wavevector, the next band lies 0.01 eV higher. Among the states within 0.1 eV of the edge, that vertical distance falls to zero.", "The valence band comes within 0.02 eV of its top at Γ too.", "Holes, whose edge lies at the zone-boundary point k = (0.5, 0, 0): 34.1 mₑ along b, 65 at 6° from the normal to the bc plane and 220 at 6° from c, with a harmonic mean of 61. Their band comes within 0.02 eV of that edge at Γ, where the gap counts as direct. Their density-of-states mass, with all bands and valleys, is 24.6 mₑ. Two bands meet at the edge, to within 5 meV.", "HSE06 puts the conduction bottom at zone-boundary point k = (0.5, 0, 0), so the electrons' masses may differ from these."], "on_the_method": {"known_error": "We have no test on bands as narrow as its electrons' and holes', whose masses depend strongly on the functional, and whose real carriers often hop as small polarons."}}, "run_times": {"this_property": ["r²SCAN single point with band energies, 6 runs (52 atoms, 16 k-points): from 7 s (bands at 2 k-points) to 2.0 min (bands at 320 k-points) on 16 vCPUs (AMD EPYC), summing to 6.8 min.", "BoltzTraP2, band interpolation and Boltzmann transport (52 atoms, 16 bands, 259 irreducible k-points): 6 s on 4 vCPUs (AMD EPYC).", "Together these used 1.8 vCPU-hours."]}}